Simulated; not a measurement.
{"material": "amorphous Al₇₃La₁₆Ti₁₁ oxide", "nominal_atomic_percent": {"Al": 28.57, "La": 6.26, "O": 60.86, "Ti": 4.31}, "how_its_cells_were_made": "The learned potential PET-MAD-S 1.6 cooled 6 melts of about 98 atoms (starting temperature 3000 to 3300 K) at 65 to 73 K/ps, with its pressure corrected to DFT's, to 45% of their starting temperature, and then to 300 K in a few ps. VASP, in r²SCAN+rVV10 without spin, then relaxed each glass's atoms and volume at 0 K. Springs kept the hot anions from pairing. So fast a quench leaves more disorder than a real glass has, and the composition may really crystallise or unmix.", "cell": "Number 3 of 6. One cell's values scatter about the glass's.", "atoms_in_the_cell": {"Al": 29, "La": 7, "O": 62, "Ti": 4}, "structure": {"method": "A learned potential's quench, last relaxed in r²SCAN+rVV10 by our DFT code.", "cubic_cell_side_angstrom": 10.819, "positions_angstrom": {"Al": [[3.63, 10.76, 0.71], [5.33, 2.56, 0.18], [1.63, 3.88, 2.26], [8.11, 0.14, 3.16], [0.53, 5.82, 0.38], [9.89, 9.66, 0.79], [9.43, 0.14, 6.57], [1.84, 9.69, 2.55], [10.17, 2.6, 4.57], [9.16, 7.05, 2.23], [7.36, 4.81, 1.24], [2.01, 8.88, 10.53], [4.04, 3.0, 8.48], [7.66, 9.49, 9.52], [6.94, 0.07, 7.29], [3.43, 1.59, 3.35], [6.8, 0.41, 0.36], [2.02, 4.59, 7.22], [6.86, 9.52, 4.97], [8.0, 7.75, 7.14], [1.96, 2.99, 10.15], [8.11, 2.66, 2.33], [2.75, 6.93, 1.89], [3.61, 2.43, 5.74], [9.47, 4.93, 6.9], [5.72, 6.75, 5.84], [3.78, 7.0, 8.43], [10.04, 9.39, 4.19], [8.89, 6.82, 10.19]], "La": [[7.02, 3.22, 5.54], [3.98, 10.16, 7.77], [8.94, 2.47, 9.48], [4.75, 4.7, 3.2], [5.76, 8.15, 1.86], [0.29, 5.77, 4.36], [0.62, 7.51, 7.81]], "O": [[2.66, 10.77, 10.06], [0.8, 10.18, 3.86], [1.73, 7.11, 0.44], [4.77, 7.28, 4.32], [10.1, 0.68, 8.19], [1.35, 4.2, 0.49], [8.19, 7.88, 9.01], [3.75, 2.65, 10.21], [7.98, 1.37, 6.87], [6.25, 10.41, 8.8], [6.62, 9.89, 3.3], [10.38, 5.84, 1.86], [2.44, 8.14, 3.2], [7.09, 7.91, 5.56], [6.66, 9.45, 0.23], [7.52, 6.4, 2.11], [5.09, 6.57, 9.48], [4.35, 7.56, 6.81], [7.52, 1.1, 1.8], [0.47, 9.3, 9.48], [1.78, 7.01, 5.66], [8.65, 3.55, 0.95], [9.25, 7.97, 0.69], [8.55, 10.28, 4.86], [4.76, 2.31, 4.36], [2.99, 0.22, 2.37], [10.67, 9.58, 6.06], [5.84, 10.41, 6.06], [10.42, 6.11, 9.74], [4.31, 1.81, 7.23], [2.46, 5.95, 8.18], [1.79, 0.27, 7.46], [0.44, 3.4, 3.46], [9.34, 4.04, 5.32], [4.37, 6.41, 1.69], [9.4, 10.0, 2.48], [8.81, 1.83, 3.73], [6.74, 6.43, 7.4], [3.48, 9.0, 0.9], [7.62, 5.61, 10.4], [5.42, 4.04, 8.42], [9.79, 7.69, 3.75], [8.35, 4.16, 7.97], [8.24, 9.63, 7.37], [2.98, 4.02, 5.9], [2.15, 5.48, 2.82], [6.77, 1.91, 10.15], [7.11, 3.87, 3.1], [10.63, 1.3, 5.66], [2.27, 3.34, 8.44], [2.45, 1.4, 4.85], [5.79, 5.06, 5.34], [0.85, 9.6, 1.1], [5.09, 0.88, 0.84], [0.38, 4.92, 6.89], [9.39, 6.72, 6.75], [8.79, 10.59, 10.46], [0.64, 1.83, 10.13], [5.76, 4.05, 0.94], [3.08, 2.95, 2.32], [2.89, 9.64, 5.61], [2.86, 8.4, 8.96]], "Ti": [[3.18, 7.94, 5.05], [6.38, 5.48, 8.92], [0.81, 0.28, 9.05], [1.31, 0.03, 5.62]]}}, "density": {"method": "The volume that VASP's r²SCAN+rVV10 gave after the learned potential's quench.", "known_error": "It was 4% from the measured density (root mean square) in 45 oxide glasses and dense films.", "g_per_cm3": 3.85}, "thermal_conductivity": {"method": "Calculated by the harmonic theory of Allen and Feldman, in r²SCAN+rVV10 without spin, by our plane-wave PAW DFT code. That relaxed the cell's atoms again at its volume, to 0.003 eV/Å, and found its force constants by perturbation theory, at 500 eV and Γ. They were interpolated to 4×4×4 wavevectors, with the long-ranged forces of the Born charges. A mode's diffusivity sums its couplings to the others by the heat flux, and we gave that sum's delta function a Gaussian's standard deviation of 1.3 meV, which is four spacings of the lower half of the modes. The modes have Bose–Einstein statistics, and the structure is frozen at every temperature. Anharmonicity, the long free paths of sound waves, any electrons' heat and a film's interfaces are left out.", "known_error": "It usually reads low, and it failed its check on films. For about 55 bulk oxide glasses at room temperature, it gave a median 0.8 of the measured value, and 0.65 to 1.1 for eight in ten. About a quarter of those were measured as diffusivities, which we multiplied by our own heat capacities. For 19 oxide and nitride films the median was 0.8 too, but that range was 0.5 to 1.6, and it predicted the changes between one laboratory's films no better than assuming none. In–Zn and In–Ga–Zn oxides read 0.45 to 0.75, and no oxide of Hf or Zr could be checked. Other temperatures are nearly unchecked, and the cold values can be much lower still, as Si₃N₄'s was at 100 K.", "at_300_k_w_per_m_k": 1.05, "along_x_y_and_z_at_300_k_w_per_m_k": [0.998, 1.1, 1.05], "by_temperature_w_per_m_k": {"100 K": 0.449, "150 K": 0.671, "200 K": 0.838, "250 K": 0.959, "300 K": 1.05, "400 K": 1.16, "500 K": 1.23, "600 K": 1.27}}, "dielectric_response": {"method": "Perturbation theory in r²SCAN+rVV10 by our DFT code, on a shifted 2×2×2 mesh, with the ions' part from the harmonic modes at Γ. One soft mode can dominate that part in a cell.", "known_error": "These weren't themselves checked against measurements. In 356 oxide cells both constants were a median 2% above those of a method in VASP, whose static constant erred by about 25% against measured oxides. That one was 1.6 to 1.8 times too high for five of nine films with much La or Zr, and only 0.4 to 0.6 of the four highest measured constants, those of Nb₂O₅, SrTa₂O₆, LaLuO₃ and a bismuth borate.", "electronic_dielectric_constant": 3.24, "static_dielectric_constant": 12.3, "mean_born_charges_e": {"Al": 2.76, "La": 4.0, "O": -2.02, "Ti": 4.31}}, "run_times": ["r²SCAN+rVV10 relaxation, perturbation theory with a field and Allen–Feldman sums in our DFT code (102 atoms): 430 s on 16 vCPUs (AMD EPYC)."]}